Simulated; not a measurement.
{"formula": "C5H7N3O4", "space_group": "P-1", "property": "band gap", "method": {"name": "HSE06, without phonons or spin–orbit coupling, but for the values that name the coupling", "program": "dft", "known_error": "In our tests on crystals of molecules or rare-gas atoms, HSE06's gap was 2 to 4.6 eV narrower than our G₀W₀'s and 3.8 narrower than one measured band gap, though 0.3 above one edge of absorption."}, "notes": ["Coordinates of k are in the reciprocal axes of the conventional cell."], "values": {"band_gap_eV": 4.45, "gap_type": "indirect, but nearly direct", "valence_top_at": "zone-boundary point k = (0.5, 0, 0)", "conduction_bottom_at": "zone-boundary point k = (0.5, −0.5, 0.5)", "least_direct_gap_eV": 4.47, "least_direct_gap_at": "zone-boundary point k = (0.5, 0, −0.5)", "band_gap_with_spin_orbit_eV": 4.45}, "structure": {"cell": {"a": 4.988, "b": 8.504, "c": 8.59, "alpha": 102.87, "beta": 89.7, "gamma": 98.2}, "sites": [["C", "2i", 0.0186, 0.2185, 0.0038], ["C", "2i", 0.1292, 0.6504, 0.9076], ["C", "2i", 0.3028, 0.7809, 0.3821], ["C", "2i", 0.3739, 0.2884, 0.4773], ["C", "2i", 0.4152, 0.8062, 0.535], ["H", "2i", 0.1284, 0.8837, 0.0573], ["H", "2i", 0.1528, 0.1778, 0.0811], ["H", "2i", 0.1397, 0.8312, 0.3381], ["H", "2i", 0.1389, 0.2659, 0.9134], ["H", "2i", 0.1765, 0.5104, 0.7066], ["H", "2i", 0.2393, 0.3034, 0.3854], ["H", "2i", 0.4133, 0.6321, 0.1671], ["O", "2i", 0.0641, 0.5998, 0.7536], ["O", "2i", 0.1322, 0.9758, 0.6628], ["O", "2i", 0.2985, 0.5902, 0.9693], ["O", "2i", 0.465, 0.9268, 0.7989], ["N", "2i", 0.3325, 0.909, 0.6741], ["N", "2i", 0.359, 0.3666, 0.6279], ["N", "2i", 0.4447, 0.6776, 0.2892]], "relaxed_in": "r²SCAN+rVV10", "starting_structure": "a measured one from the Crystallography Open Database"}, "ground_state": {"method": "r²SCAN+rVV10", "program": "dft", "energy_above_hull_meV_per_atom": 366, "band_gap_eV": 3.33, "magnetic_order": "none"}, "notes_on_the_results": {"notes": ["Spin–orbit coupling doesn't change the gap in r²SCAN on this structure, and so is taken not to change HSE06's.", "The remaining notes are on the crystal's structure and ground state.", "Its volume ends 7% smaller than in the measured structure from which it began. The calculation leaves out thermal and zero-point expansion."]}, "run_times": {"this_property": ["HSE06 single point with band energies (38 atoms, 16 k-points, bands at 5 k-points): 17 s on 16 vCPUs (AMD EPYC).", "r²SCAN single point, 2 runs (38 atoms): 5 s (36 k-points) and 21 s (128 k-points) on 16 vCPUs.", "r²SCAN single point with band energies, 3 runs (38 atoms, 36 k-points): from 7 s (bands at 15 k-points) to 19 s (bands at 108 k-points) on 16 vCPUs (Intel Xeon), summing to 42 s.", "r²SCAN+SOC single point with band energies (38 atoms, 36 k-points, with a search for the band edges over many further k-points): 47 s on 16 vCPUs (Intel Xeon).", "Together these used 35 vCPU-minutes.", "Of these, the runs added for a study of the band edges with spin–orbit coupling (methods run: r²SCAN, r²SCAN+SOC) used 31 vCPU-minutes.", "A calculation may also rest on runs that weren't added for it."]}}